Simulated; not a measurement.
{"formula": "CuFe2(AsO4)2(OH)2", "space_group": "P-1", "property": "magnetic ground state among collinear orders", "method": {"name": "r²SCAN+U (U = 2.5 eV on Fe)", "program": "dft", "known_error": "On oxides and halides with a U in our tests, it told rightly whether a magnet has a net moment or is an antiferromagnet in 158 of 184, missed measured ordered moments by 0.3 μB on average, and gave an order to 10 of 11 that really have none. Its competing phases and elements may have used one too. Put on one zero, their energies agreed within 0.13 meV per atom in nine of ten, but about one magnetic run in fifty ended in another state."}, "notes": ["The moments are spins alone, and a site's is that within a sphere whose radius is about 0.4 of its atom's shortest bond.", "A label such as O1 counts that element's sites, in the structure's order."], "caution": "Some of these results are doubtful; see the notes after them.", "values": {"magnetic_order": "antiferromagnetic", "kind_of_order_is_decided_in_this_method": true, "net_moment_μB_per_formula_unit": 0.0, "site_moments_μB": {"Cu": [0.7, -0.7], "Fe": [3.96, -3.96], "O1": [0.12, -0.12], "O3": [0.1, -0.1], "O4": [0.08, -0.08], "O5": [0.08, -0.08]}, "list_of_orders": [{"order": "the ground state's order (spins opposed in none of the Cu–Fe pairs at 3.03 Å, all at 3.25 Å, all of the Fe–Fe pairs at 4.85 Å and all of the Cu–Fe pairs at 4.94 Å)", "energy_meV_per_magnetic_atom": -19.8}, {"order": "spins opposed in none of the Cu–Fe pairs at 3.03 Å, all at 3.25 Å, none of the Fe–Fe pairs at 4.85 Å and none of the Cu–Fe pairs at 4.94 Å", "energy_meV_per_magnetic_atom": -19.2}, {"order": "spins opposed in half of the Cu–Fe pairs at 3.03 Å, half at 3.25 Å, none of the Fe–Fe pairs at 4.85 Å and half of the Cu–Fe pairs at 4.94 Å", "energy_meV_per_magnetic_atom": -15.1}, {"order": "spins opposed in all of the Cu–Fe pairs at 3.03 Å, none at 3.25 Å, all of the Fe–Fe pairs at 4.85 Å and none of the Cu–Fe pairs at 4.94 Å", "energy_meV_per_magnetic_atom": -14.5}, {"order": "Cu opposed to Fe (spins opposed in all of the Cu–Fe pairs at 3.03 Å, all at 3.25 Å, none of the Fe–Fe pairs at 4.85 Å and all of the Cu–Fe pairs at 4.94 Å)", "energy_meV_per_magnetic_atom": -6.9}, {"order": "parallel spins", "energy_meV_per_magnetic_atom": 0}]}, "structure": {"cell": {"a": 5.143, "b": 5.293, "c": 7.552, "alpha": 102.77, "beta": 104.02, "gamma": 102.44}, "sites": [["Cu", "1a", 0, 0, 0], ["Fe", "2i", 0.2267, 0.5915, 0.2237], ["H", "2i", 0.2648, 0.3369, 0.8738], ["As", "2i", 0.3182, 0.794, 0.6913], ["O", "2i", 0.0314, 0.7616, 0.772], ["O", "2i", 0.1206, 0.3327, 0.9372], ["O", "2i", 0.2085, 0.7889, 0.4629], ["O", "2i", 0.4411, 0.5295, 0.715], ["O", "2i", 0.4464, 0.911, 0.1709]], "relaxed_in": "r²SCAN+U (U = 2.5 eV on Fe)", "starting_structure": "a measured one from the Crystallography Open Database"}, "ground_state": {"method": "r²SCAN+U", "program": "dft", "energy_above_hull_meV_per_atom": 0}, "notes_on_the_results": {"notes": ["By their coarse meshes of k-points, the list's energies can be several meV off.", "Spins are parallel out to 3.03 Å, and opposed in all of the Cu–Fe pairs at 3.26 Å and in all of the Fe–Fe pairs at 3.40 Å. The spins form alternating (010) layers, 0.9 to 2.0 Å apart.", "This is the lowest state found from 25 collinear starts. The list's distances and energies, per Cu or Fe atom, are from rougher runs with fewer k-points, on the structure relaxed from parallel spins. With the two compared states relaxed and with the full k-points, this state lies 21 meV per Cu or Fe atom below parallel spins. The list leaves out further states, from −14.8 up.", "The crystal has moments on Cu, which has no U, and in our tests on such compounds the gap in r²SCAN+U was typically a third of HSE06's."]}}